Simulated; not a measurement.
{"formula": "KAuCO3", "space_group": "Ibca", "property": "relaxed structure and formation energy", "method": {"name": "r²SCAN", "program": "dft", "known_error": "On oxides and halides in our tests, it missed measured formation enthalpies by 0.07 eV per atom and volumes by 1% on average. Its competing phases and elements may have used any of our builds. Put on one zero, their energies agreed within 0.13 meV per atom in nine of ten, but about one magnetic run in fifty ended in another state."}, "notes": ["A learned potential took the relaxation's first steps, and DFT finished it. No distortion of lower symmetry was looked for, except any that an order of spins or orbitals brings, so the crystal may be unstable against one.", "The values with spin–orbit coupling rest on a further run, with no atom moved. All the others leave it out.", "The hull is built from a list of measured and predicted phases of these elements, in the same method. Most of those were relaxed by a learned potential and then loosely by DFT, which in a few left the potential's cell as it was.", "In our tests the cohesive energies of 22 transition metals missed by 0.4 eV per atom on average, and a compound carries its elements' errors in proportion.", "A label such as O1 counts that element's sites, in the structure's order.", "The formation energy is relative to bcc K, fcc Au, graphite and O₂ molecules.", "Our list of phases has no other structure of this formula, so none was compared.", "In our tests on compounds of Rh, Ir, Pd, Pt or Au with oxygen or a halogen, the gap in r²SCAN was typically 30 to 50% narrower than HSE06's, which may itself be too wide."], "values": {"formation_energy_eV_per_atom": -1.355, "energy_above_hull_meV_per_atom": 0, "cohesive_energy_eV_per_atom": 4.76, "band_gap_eV": 2.25, "gap_is_direct": false, "least_direct_gap_eV": 2.32, "density_g_per_cm3": 5.66, "volume_Å3_per_atom": 14.47, "magnetic_order": "none", "formation_energy_with_spin_orbit_eV_per_atom": -1.35, "band_gap_with_spin_orbit_eV": 2.16, "least_direct_gap_with_spin_orbit_eV": 2.26, "dimensions_of_bonding": 3, "is_polar": false, "nearest_neighbours_Å": {"C–O": 1.27, "Au–O": 2.07, "K–O": 2.68}, "neighbours": {"K": "9 O at 2.68 to 2.99 Å", "Au": "2 O at 2.07 Å (174° apart) and 2 Au at 2.98 Å", "C": "3 O (1 at 1.27 and 2 at 1.30 Å)", "O1": "1 C at 1.27 Å and 5 K (1 at 2.68, 2 at 2.85 and 2 at 2.99 Å)", "O2": "1 C at 1.30 Å, 1 Au at 2.07 Å (C–O–Au 127°) and 2 K at 2.71 and 2.94 Å"}, "shortest_distances_of_other_pairs_Å": {"K–C": 3.05}, "lowest_mixture_of_other_formulas": [{"formula": "K2C2O5", "space_group": "P2_1", "share_of_atoms": 0.75, "formation_energy_eV_per_atom": -1.768, "structure_is_from": "our own calculations"}, {"formula": "Au2O3", "space_group": "Fdd2", "share_of_atoms": 0.139, "formation_energy_eV_per_atom": -0.144, "structure_is_from": "the Materials Project"}, {"formula": "Au", "share_of_atoms": 0.111}], "energy_above_that_mixture_meV_per_atom": -10}, "structure": {"cell": {"a": 5.695, "b": 5.96, "c": 20.456}, "sites": [["K", "8e", 0, 0.25, 0.1801], ["Au", "8d", 0.25, 0.1434, 0], ["C", "8e", 0, 0.25, 0.3731], ["O", "8e", 0, 0.25, 0.3109], ["O", "16f", 0.1529, 0.1258, 0.9029]], "relaxed_in": "r²SCAN", "before_relaxation": {"source": "a guess, made by putting other elements into another crystal's structure, and relaxing or resizing it with learned potentials", "space_group": "Ibca", "cell": {"a": 5.792, "b": 5.988, "c": 20.378}, "sites": [["K", "8e", 0, 0.25, 0.1797], ["Au", "8d", 0.25, 0.1499, 0], ["C", "8e", 0, 0.25, 0.3728], ["O", "8e", 0, 0.25, 0.3104], ["O", "16f", 0.1548, 0.1314, 0.9028]]}}, "notes_on_the_results": {"notes": ["The relaxed crystal is itself among the listed phases, one built by analogy with a form of KAgCO₃.", "No moments survive from a start with parallel spins.", "The band gap is indirect, from a point near k = (0.4, 0, 0) to Γ. The least direct gap lies at a point near k = (0, 0.07, 0). Here k is in the reciprocal axes of the conventional cell."]}, "run_times": {"relaxation_and_ground_state": ["The learned potential PET-MAD, first guess at the structure, which DFT may not use (24 atoms): 10 s on 4 vCPUs (AMD EPYC).", "r²SCAN single point, 2 runs (24 atoms): 5 s (24 k-points) and 19 s (32 k-points, spin-polarised) on 4 vCPUs (AMD EPYC).", "r²SCAN single point (24 atoms, 147 k-points): 6 s on 16 vCPUs (AMD EPYC).", "r²SCAN relaxation (24 atoms, 32 k-points, 6 steps): 8 s on 16 vCPUs (Intel Xeon).", "r²SCAN single point with band energies (24 atoms, 32 k-points, bands at 61 k-points): 11 s on 16 vCPUs (Intel Xeon).", "r²SCAN single point with band energies, 2 runs (24 atoms, 32 k-points): 10 s (bands at 10 k-points) and 12 s (bands at 11 k-points) on 4 vCPUs (AMD EPYC).", "r²SCAN+SOC single point with band energies (24 atoms, 24 k-points, bands at 11 k-points): 66 s on 16 vCPUs (Intel Xeon).", "Together these used 28 vCPU-minutes."]}}